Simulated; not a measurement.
{"material": "TiNi on diamond(001)", "family": "contacts to diamond", "design": {"semiconductor": "diamond", "face": "(001)", "contact": "TiNi", "termination": null}, "name": "TiNi on diamond(001)", "semiconductor": "diamond", "semiconductor_face": "(001)", "contact": "TiNi", "contact_structure": "relaxed from COD 9010010", "contact_space_group": "P2_1/m", "spin": "none, so any magnetic order is left out", "terminating_element": null, "segregated_element": null, "method": "Periodic cells of alternating semiconductor and contact, each with two interfaces and its own orientation of the contact, which takes the strain. The learned potential PET-MAD chose each cell's endings and arrangement. Our DFT code then relaxed all but the semiconductor's middle in r²SCAN (PAW, 480 eV). A barrier joins r²SCAN's Fermi level to the bulk's HSE06 band edges through the electrostatic potential in that middle, with spin–orbit coupling in the valence edge. It and the interface energy are means of the cell's two interfaces. The interface energy is against the bulk semiconductor and the strained contact, whose strain energy is the learned potential's, at the chemical potentials given, which are in the middle of any range that is left free, and against the pure element for any added atoms. That with no reservoir has each cell at the potentials that favour it least, of those that the two crystals allow. A relaxation has settled once its forces are under 0.12 eV/Å and the next step promises under 0.03 eV, or once they are under 0.35 eV/Å and two steps have gained under 0.03 eV.", "check_against_measurements": {"summary": "This method failed its comparison with measurements on such contacts. Against published hole barriers of 38 contacts on bare or terminated diamond, it was 0.62 eV off (root mean square), and 0.31 eV too high on average. The difference between two contacts or terminations was 0.66 eV off, which ties with the 0.67 eV of predicting none. Compounds and interface energies are unchecked. That comparison came before terminated faces were made to keep their order, and a rerun of most of those cases was no better. The calculated gap is 5.30 eV, against a measured 5.47 (as quoted by Baumann and Nemanich, Journal of Applied Physics 83, 2072, 1998). So these values are this method's, and aren't known to be a real contact's.", "properties": {}}, "notes": ["every interface is clean and at 0 K; the search lets the outer 3 to 4 Å of each crystal mix, which for a reactive metal can take up most or all of the contact, as that may be only 11 Å thick", "the search is short and can miss the lowest arrangement, and the barriers have no image lowering or band bending", "the k-mesh is shifted to leave out the zone's centre, so states at a band's very edge aren't sampled; a negative barrier means that the Fermi level lies in the band, and its size is rough", "VASP supplied the band edges' small steps from the k-mesh to the true extrema, and the spin–orbit shift"], "electron_barrier_eV": 3.92, "hole_barrier_eV": 1.38, "hse06_band_gap_eV": 5.3, "interface_energy_J_per_m2": 2.53, "interface_energy_with_no_reservoir_J_per_m2": 2.88, "values_are": "means over the cells", "cells_without_a_result": 0, "barrier_standard_error_eV": 0.1, "barrier_standard_error_is": "from the 0.14 eV by which such a contact's cells usually scatter", "chemical_potentials_against_the_elements_eV": {"C": 0.0, "Ti": -0.41, "Ni": -0.41}, "cells": [{"contact_face": "(100)", "contact_strains_percent": [2.6, -5.0], "area_angstrom2": 38.0, "formula": "C121Ni16Ti20", "electron_barrier_eV": 3.91, "hole_barrier_eV": 1.38, "interface_energy_J_per_m2": 2.52, "k_mesh": [6, 4, 1], "largest_force_eV_per_angstrom": 0.209, "relaxation_settled": true, "thickest_mixed_layer_angstrom": 1.4, "contact_atoms": 36, "contact_atoms_over_3.6_angstrom_from_the_semiconductors": 18, "structure_from_the_learned_potential": {"lattice_angstrom": [[5.035, 0.0, 0.0], [0.0, 7.553, 0.0], [1.549, -1.711, 31.489]], "species": ["Ti", "Ti", "Ni", "Ni", "Ni", "Ni", "C", "Ti", "Ti", "Ti", "Ti", "C", "C", "C", "C", "C", "C", "C", "C", "C", "C", "C", "C", "C", "C", "C", "C", "C", "C", "C", "C", "C", "C", "C", "C", "C", "C", "C", "C", "C", "C", "C", "C", "C", "C", "C", "C", "C", "C", "C", "C", "C", "C", "C", "C", "C", "C", "C", "C", "C", "C", "C", "C", "C", "C", "C", "C", "C", "C", "C", "C", "C", "C", "C", "C", "C", "C", "C", "C", "C", "C", "C", "C", "C", "C", "C", "C", "C", "C", "C", "C", "C", "C", "C", "C", "C", "C", "C", "C", "C", "C", "C", "C", "C", "C", "C", "C", "C", "C", "C", "C", "C", "C", "C", "C", "C", "C", "C", "C", "C", "C", "C", "C", "C", "C", "C", "C", "C", "C", "C", "C", "Ti", "Ti", "Ti", "Ti", "Ni", "Ni", "Ni", "Ni", "Ti", "Ti", "Ti", "Ti", "Ni", "Ni", "Ni", "Ni", "Ti", "Ti", "Ti", "Ti", "Ni", "Ni", "Ni", "Ni", "Ti", "Ti"], "cartesian_positions_angstrom": [[3.402, 0.224, -12.186], [3.54, 4.436, -12.058], [0.968, 0.517, -11.369], [0.97, 4.221, -11.325], [2.677, 2.366, -11.195], [2.324, 6.137, -10.778], [4.335, 0.911, -10.52], [4.89, 6.409, -9.712], [0.016, 2.589, -9.66], [2.632, 0.866, -9.225], [2.515, 4.179, -9.186], [1.311, 2.518, -8.098], [3.735, 2.541, -8.09], [1.239, 7.087, -7.948], [1.24, 5.48, -7.929], [3.794, 5.478, -7.918], [3.79, 7.084, -7.905], [0.005, 2.514, -7.245], [2.519, 2.524, -7.207], [5.04, 7.454, -7.106], [2.508, 7.443, -7.115], [-0.001, 5.135, -7.092], [2.519, 5.125, -7.106], [0.008, 1.225, -6.302], [-0.002, 3.802, -6.296], [2.519, 1.224, -6.269], [2.519, 3.809, -6.255], [2.516, 6.287, -6.13], [0.001, 6.295, -6.122], [3.783, 1.244, -5.384], [3.783, 3.781, -5.378], [1.257, 3.784, -5.376], [1.251, 1.249, -5.379], [3.776, 6.295, -5.28], [1.262, 6.293, -5.281], [3.772, 2.516, -4.479], [1.255, 2.513, -4.474], [3.784, 5.026, -4.441], [3.783, 0.006, -4.438], [1.254, 5.025, -4.431], [1.258, 0.01, -4.445], [2.518, 0.0, -3.561], [2.518, 2.518, -3.561], [2.518, 5.036, -3.561], [0.0, 0.0, -3.561], [0.0, 2.518, -3.561], [0.0, 5.036, -3.561], [2.518, 1.259, -2.67], [2.518, 3.777, -2.67], [2.518, 6.294, -2.67], [0.0, 1.259, -2.67], [0.0, 3.777, -2.67], [5.036, 6.294, -2.67], [3.777, 6.294, -1.78], [3.777, 1.259, -1.78], [3.777, 3.777, -1.78], [1.259, 6.294, -1.78], [1.259, 1.259, -1.78], [1.259, 3.777, -1.78], [3.777, 7.553, -0.89], [3.777, 2.518, -0.89], [3.777, 5.036, -0.89], [1.259, 7.553, -0.89], [1.259, 2.518, -0.89], [1.259, 5.036, -0.89], [0.0, 5.036, 0.0], [0.0, 0.0, 0.0], [0.0, 2.518, 0.0], [2.518, 5.036, 0.0], [2.518, 0.0, 0.0], [2.518, 2.518, 0.0], [0.0, 6.294, 0.89], [0.0, 1.259, 0.89], [0.0, 3.777, 0.89], [2.518, 6.294, 0.89], [2.518, 1.259, 0.89], [2.518, 3.777, 0.89], [1.259, 3.777, 1.78], [1.259, 6.294, 1.78], [1.259, 1.259, 1.78], [3.777, 3.777, 1.78], [3.777, 6.294, 1.78], [3.777, 1.259, 1.78], [1.259, 5.036, 2.67], [1.259, 7.553, 2.67], [1.259, 2.518, 2.67], [3.777, 5.036, 2.67], [3.777, 7.553, 2.67], [3.777, 2.518, 2.67], [2.518, 2.518, 3.561], [2.518, 5.036, 3.561], [2.518, 0.0, 3.561], [5.036, 2.518, 3.561], [5.036, 5.036, 3.561], [5.036, 0.0, 3.561], [0.001, 1.246, 4.44], [0.004, 3.791, 4.443], [2.52, 1.247, 4.433], [2.517, 3.789, 4.436], [2.519, 6.297, 4.466], [-0.004, 6.29, 4.473], [3.777, 3.791, 5.317], [3.775, 1.244, 5.313], [1.262, 3.788, 5.32], [1.263, 1.249, 5.322], [3.77, 6.29, 5.376], [1.262, 6.292, 5.369], [3.768, 2.516, 6.138], [1.262, 2.518, 6.152], [3.77, 0.007, 6.27], [3.774, 5.032, 6.275], [1.263, 0.001, 6.268], [1.258, 5.028, 6.27], [2.52, 2.515, 6.979], [-0.009, 2.516, 6.986], [5.033, 5.006, 7.163], [5.035, 0.023, 7.154], [2.516, 5.011, 7.197], [2.513, 0.027, 7.195], [2.518, 3.678, 7.968], [2.522, 1.358, 7.974], [-0.0, 1.356, 7.98], [0.0, 3.674, 7.979], [-0.001, 6.293, 8.122], [2.517, 6.292, 8.141], [1.275, 3.315, 8.794], [3.761, 1.71, 8.799], [1.278, 1.711, 8.795], [3.762, 3.313, 8.792], [1.232, 6.292, 9.005], [3.802, 6.293, 9.003], [0.011, 4.641, 10.052], [0.012, 0.393, 10.055], [2.507, 2.514, 10.546], [2.498, 6.292, 10.638], [0.041, 2.51, 11.666], [4.999, 6.288, 11.976], [1.553, 0.617, 12.106], [1.56, 4.402, 12.097], [3.972, 4.305, 12.844], [3.955, 0.714, 12.84], [1.644, 2.517, 13.636], [1.76, 6.271, 13.679], [4.149, 2.506, 14.52], [4.182, 6.284, 14.478], [0.71, 0.624, 14.855], [0.685, 4.386, 14.918], [3.21, 0.62, 15.722], [3.155, 4.389, 15.706], [0.845, 2.435, 16.515], [0.826, 6.344, 16.498], [3.325, 2.507, 17.346], [3.305, 6.283, 17.289], [4.852, 0.622, 17.808], [4.944, 4.374, 17.588], [2.27, 0.644, 18.611], [2.401, 4.4, 18.592]]}, "structure_relaxed_in_r2scan": {"lattice_angstrom": [[5.035, 0.0, 0.0], [0.0, 7.553, 0.0], [1.662, -1.684, 31.477]], "species": ["Ti", "Ti", "Ni", "Ni", "Ni", "Ni", "C", "Ti", "Ti", "Ti", "Ti", "C", "C", "C", "C", "C", "C", "C", "C", "C", "C", "C", "C", "C", "C", "C", "C", "C", "C", "C", "C", "C", "C", "C", "C", "C", "C", "C", "C", "C", "C", "C", "C", "C", "C", "C", "C", "C", "C", "C", "C", "C", "C", "C", "C", "C", "C", "C", "C", "C", "C", "C", "C", "C", "C", "C", "C", "C", "C", "C", "C", "C", "C", "C", "C", "C", "C", "C", "C", "C", "C", "C", "C", "C", "C", "C", "C", "C", "C", "C", "C", "C", "C", "C", "C", "C", "C", "C", "C", "C", "C", "C", "C", "C", "C", "C", "C", "C", "C", "C", "C", "C", "C", "C", "C", "C", "C", "C", "C", "C", "C", "C", "C", "C", "C", "C", "C", "C", "C", "C", "C", "Ti", "Ti", "Ti", "Ti", "Ni", "Ni", "Ni", "Ni", "Ti", "Ti", "Ti", "Ti", "Ni", "Ni", "Ni", "Ni", "Ti", "Ti", "Ti", "Ti", "Ni", "Ni", "Ni", "Ni", "Ti", "Ti"], "cartesian_positions_angstrom": [[3.31, 0.197, -12.186], [3.427, 4.454, -12.062], [0.891, 0.522, -11.334], [0.906, 4.229, -11.363], [2.691, 2.371, -11.176], [2.285, 6.14, -10.717], [4.228, 0.942, -10.553], [4.865, 6.432, -9.681], [0.016, 2.562, -9.661], [2.621, 0.877, -9.204], [2.497, 4.148, -9.195], [1.315, 2.543, -8.097], [3.744, 2.54, -8.089], [1.249, 7.093, -7.95], [1.248, 5.478, -7.942], [3.793, 5.475, -7.927], [3.784, 7.094, -7.902], [0.01, 2.524, -7.243], [2.524, 2.522, -7.189], [5.039, 7.46, -7.106], [2.516, 7.447, -7.094], [0.006, 5.124, -7.108], [2.518, 5.134, -7.098], [0.005, 1.24, -6.311], [0.005, 3.798, -6.306], [2.521, 1.234, -6.27], [2.521, 3.801, -6.268], [2.516, 6.289, -6.116], [0.006, 6.292, -6.121], [3.786, 1.246, -5.379], [3.784, 3.783, -5.381], [1.259, 3.785, -5.379], [1.256, 1.256, -5.38], [3.78, 6.29, -5.276], [1.262, 6.294, -5.273], [3.779, 2.517, -4.478], [1.256, 2.521, -4.475], [3.778, 5.022, -4.438], [3.778, 0.004, -4.438], [1.257, 5.025, -4.438], [1.257, 0.012, -4.439], [2.518, 0.0, -3.561], [2.518, 2.518, -3.561], [2.518, 5.036, -3.561], [0.0, 0.0, -3.561], [0.0, 2.518, -3.561], [0.0, 5.036, -3.561], [2.518, 1.259, -2.67], [2.518, 3.777, -2.67], [2.518, 6.294, -2.67], [0.0, 1.259, -2.67], [0.0, 3.777, -2.67], [5.036, 6.294, -2.67], [3.777, 6.294, -1.78], [3.777, 1.259, -1.78], [3.777, 3.777, -1.78], [1.259, 6.294, -1.78], [1.259, 1.259, -1.78], [1.259, 3.777, -1.78], [3.777, 7.553, -0.89], [3.777, 2.518, -0.89], [3.777, 5.036, -0.89], [1.259, 7.553, -0.89], [1.259, 2.518, -0.89], [1.259, 5.036, -0.89], [0.0, 5.036, 0.0], [0.0, 0.0, 0.0], [0.0, 2.518, 0.0], [2.518, 5.036, 0.0], [2.518, 0.0, 0.0], [2.518, 2.518, 0.0], [0.0, 6.294, 0.89], [0.0, 1.259, 0.89], [0.0, 3.777, 0.89], [2.518, 6.294, 0.89], [2.518, 1.259, 0.89], [2.518, 3.777, 0.89], [1.259, 3.777, 1.78], [1.259, 6.294, 1.78], [1.259, 1.259, 1.78], [3.777, 3.777, 1.78], [3.777, 6.294, 1.78], [3.777, 1.259, 1.78], [1.259, 5.036, 2.67], [1.259, 7.553, 2.67], [1.259, 2.518, 2.67], [3.777, 5.036, 2.67], [3.777, 7.553, 2.67], [3.777, 2.518, 2.67], [2.518, 2.518, 3.561], [2.518, 5.036, 3.561], [2.518, 0.0, 3.561], [5.036, 2.518, 3.561], [5.036, 5.036, 3.561], [5.036, 0.0, 3.561], [-0.005, 1.244, 4.44], [-0.001, 3.792, 4.44], [2.518, 1.245, 4.442], [2.518, 3.79, 4.44], [2.516, 6.294, 4.472], [-0.0, 6.294, 4.475], [3.776, 3.794, 5.321], [3.775, 1.244, 5.325], [1.259, 3.791, 5.32], [1.256, 1.246, 5.32], [3.773, 6.292, 5.379], [1.261, 6.297, 5.382], [3.774, 2.52, 6.15], [1.263, 2.519, 6.151], [3.77, 0.005, 6.274], [3.77, 5.028, 6.276], [1.26, 0.011, 6.276], [1.262, 5.027, 6.274], [2.518, 2.518, 6.996], [-0.0, 2.52, 6.989], [5.034, 5.011, 7.166], [5.032, 0.027, 7.166], [2.516, 5.017, 7.2], [2.517, 0.023, 7.198], [2.514, 3.684, 7.983], [2.517, 1.353, 7.984], [-0.002, 1.37, 7.977], [-0.002, 3.669, 7.978], [-0.003, 6.296, 8.096], [2.518, 6.297, 8.142], [1.27, 3.331, 8.81], [3.759, 1.71, 8.811], [1.272, 1.71, 8.809], [3.756, 3.333, 8.811], [1.225, 6.297, 8.996], [3.808, 6.299, 9.004], [0.012, 4.647, 10.074], [0.011, 0.395, 10.073], [2.53, 2.522, 10.537], [2.505, 6.3, 10.606], [0.075, 2.52, 11.618], [5.008, 6.298, 11.987], [1.605, 0.63, 12.134], [1.615, 4.413, 12.124], [4.069, 4.287, 12.854], [4.049, 0.754, 12.852], [1.697, 2.534, 13.635], [1.834, 6.286, 13.643], [4.211, 2.523, 14.523], [4.244, 6.302, 14.474], [0.776, 0.642, 14.865], [0.751, 4.408, 14.922], [3.281, 0.651, 15.728], [3.216, 4.408, 15.715], [0.88, 2.452, 16.527], [0.877, 6.369, 16.495], [3.35, 2.534, 17.357], [3.354, 6.315, 17.263], [4.893, 0.643, 17.805], [4.986, 4.397, 17.552], [2.338, 0.655, 18.618], [2.439, 4.45, 18.586]]}}, {"contact_face": "(10-1)", "contact_strains_percent": [2.7, -5.0], "area_angstrom2": 38.0, "formula": "C121Ni16Ti20", "electron_barrier_eV": 3.93, "hole_barrier_eV": 1.37, "interface_energy_J_per_m2": 2.54, "k_mesh": [6, 4, 1], "largest_force_eV_per_angstrom": 0.251, "relaxation_settled": true, "thickest_mixed_layer_angstrom": 1.2, "contact_atoms": 36, "contact_atoms_over_3.6_angstrom_from_the_semiconductors": 17, "structure_from_the_learned_potential": {"lattice_angstrom": [[5.035, 0.0, 0.0], [0.0, 7.553, 0.0], [-1.467, -0.654, 31.483]], "species": ["Ti", "Ti", "Ni", "Ni", "Ni", "Ni", "Ti", "Ti", "Ti", "Ti", "C", "C", "C", "C", "C", "C", "C", "C", "C", "C", "C", "C", "C", "C", "C", "C", "C", "C", "C", "C", "C", "C", "C", "C", "C", "C", "C", "C", "C", "C", "C", "C", "C", "C", "C", "C", "C", "C", "C", "C", "C", "C", "C", "C", "C", "C", "C", "C", "C", "C", "C", "C", "C", "C", "C", "C", "C", "C", "C", "C", "C", "C", "C", "C", "C", "C", "C", "C", "C", "C", "C", "C", "C", "C", "C", "C", "C", "C", "C", "C", "C", "C", "C", "C", "C", "C", "C", "C", "C", "C", "C", "C", "C", "C", "C", "C", "C", "C", "C", "C", "C", "C", "C", "C", "C", "C", "C", "C", "C", "C", "C", "C", "C", "C", "C", "C", "C", "C", "C", "C", "Ti", "Ti", "Ti", "Ti", "C", "Ni", "Ni", "Ni", "Ni", "Ti", "Ti", "Ti", "Ti", "Ni", "Ni", "Ni", "Ni", "Ti", "Ti", "Ti", "Ti", "Ni", "Ni", "Ni", "Ni", "Ti", "Ti"], "cartesian_positions_angstrom": [[3.968, 0.544, -11.963], [3.962, 4.491, -11.962], [1.563, 0.634, -11.212], [1.561, 4.403, -11.219], [5.007, 2.519, -11.084], [0.043, 6.294, -10.786], [2.498, 2.522, -9.754], [2.504, 6.296, -9.664], [0.013, 4.179, -9.174], [0.01, 0.865, -9.171], [3.805, 2.525, -8.12], [1.234, 2.521, -8.12], [1.282, 5.49, -7.903], [3.757, 5.486, -7.916], [3.762, 7.096, -7.91], [1.277, 7.098, -7.916], [2.523, 2.526, -7.256], [5.035, 2.517, -7.242], [-0.005, 5.135, -7.102], [2.516, 7.455, -7.092], [0.004, 7.454, -7.096], [2.525, 5.134, -7.088], [2.521, 3.806, -6.307], [2.517, 1.232, -6.307], [-0.002, 3.8, -6.275], [-0.0, 1.243, -6.272], [0.001, 6.291, -6.112], [2.519, 6.298, -6.107], [3.768, 3.781, -5.387], [1.265, 3.78, -5.389], [3.777, 1.259, -5.381], [1.259, 1.254, -5.379], [1.262, 6.298, -5.268], [3.776, 6.294, -5.265], [3.776, 2.52, -4.474], [1.255, 2.518, -4.474], [3.773, 5.023, -4.433], [1.269, 5.024, -4.436], [3.775, 0.014, -4.438], [1.26, 0.011, -4.434], [2.518, 0.0, -3.561], [2.518, 2.518, -3.561], [2.518, 5.036, -3.561], [0.0, 0.0, -3.561], [0.0, 2.518, -3.561], [0.0, 5.036, -3.561], [2.518, 1.259, -2.67], [2.518, 3.777, -2.67], [2.518, 6.294, -2.67], [0.0, 1.259, -2.67], [0.0, 3.777, -2.67], [5.036, 6.294, -2.67], [3.777, 6.294, -1.78], [3.777, 1.259, -1.78], [3.777, 3.777, -1.78], [1.259, 6.294, -1.78], [1.259, 1.259, -1.78], [1.259, 3.777, -1.78], [3.777, 7.553, -0.89], [3.777, 2.518, -0.89], [3.777, 5.036, -0.89], [1.259, 7.553, -0.89], [1.259, 2.518, -0.89], [1.259, 5.036, -0.89], [0.0, 5.036, 0.0], [0.0, 0.0, 0.0], [0.0, 2.518, 0.0], [2.518, 5.036, 0.0], [2.518, 0.0, 0.0], [2.518, 2.518, 0.0], [0.0, 6.294, 0.89], [0.0, 1.259, 0.89], [0.0, 3.777, 0.89], [2.518, 6.294, 0.89], [2.518, 1.259, 0.89], [2.518, 3.777, 0.89], [1.259, 3.777, 1.78], [1.259, 6.294, 1.78], [1.259, 1.259, 1.78], [3.777, 3.777, 1.78], [3.777, 6.294, 1.78], [3.777, 1.259, 1.78], [1.259, 5.036, 2.67], [1.259, 7.553, 2.67], [1.259, 2.518, 2.67], [3.777, 5.036, 2.67], [3.777, 7.553, 2.67], [3.777, 2.518, 2.67], [2.518, 2.518, 3.561], [2.518, 5.036, 3.561], [2.518, 0.0, 3.561], [5.036, 2.518, 3.561], [5.036, 5.036, 3.561], [5.036, 0.0, 3.561], [5.03, 6.282, 4.434], [5.025, 1.272, 4.438], [2.511, 1.273, 4.439], [2.515, 6.274, 4.444], [2.518, 3.779, 4.477], [5.029, 3.778, 4.469], [3.768, 1.274, 5.323], [3.778, 6.283, 5.322], [1.25, 6.28, 5.318], [1.249, 1.278, 5.316], [1.25, 3.769, 5.372], [3.78, 3.78, 5.382], [3.78, 7.554, 6.154], [1.256, 0.001, 6.15], [3.768, 2.513, 6.272], [1.249, 5.036, 6.267], [1.241, 2.509, 6.27], [3.778, 5.045, 6.278], [5.037, 7.553, 6.99], [2.514, 7.558, 6.99], [2.501, 2.495, 7.15], [2.509, 5.065, 7.159], [-0.01, 2.49, 7.19], [5.034, 5.065, 7.202], [5.026, 1.162, 7.976], [2.511, 1.165, 7.974], [5.028, 6.396, 7.99], [2.51, 6.402, 7.988], [2.503, 3.773, 8.11], [5.023, 3.772, 8.14], [3.775, 6.766, 8.784], [3.781, 0.807, 8.788], [1.238, 0.812, 8.799], [1.246, 6.762, 8.81], [1.29, 3.764, 8.997], [3.725, 3.748, 8.992], [2.498, 2.094, 10.073], [2.659, 5.427, 10.124], [4.95, 7.472, 10.544], [0.006, 3.723, 10.574], [4.509, 5.543, 11.268], [2.357, 0.037, 11.699], [2.474, 3.707, 12.068], [0.852, 1.86, 12.13], [1.018, 5.651, 12.322], [3.503, 1.73, 12.945], [3.481, 5.773, 13.01], [0.747, 3.678, 13.802], [0.874, 7.592, 13.796], [3.342, 3.741, 14.544], [3.416, 7.546, 14.706], [1.782, 5.641, 14.997], [1.832, 1.862, 15.112], [4.362, 5.598, 15.842], [4.358, 1.906, 15.856], [1.716, 3.769, 16.65], [1.681, 7.508, 16.66], [4.258, 3.763, 17.484], [4.241, 7.521, 17.44], [2.674, 5.64, 17.86], [2.704, 1.865, 17.887], [0.167, 5.648, 18.723], [0.279, 1.857, 18.679]]}, "structure_relaxed_in_r2scan": {"lattice_angstrom": [[5.035, 0.0, 0.0], [0.0, 7.553, 0.0], [-1.568, -0.616, 31.451]], "species": ["Ti", "Ti", "Ni", "Ni", "Ni", "Ni", "Ti", "Ti", "Ti", "Ti", "C", "C", "C", "C", "C", "C", "C", "C", "C", "C", "C", "C", "C", "C", "C", "C", "C", "C", "C", "C", "C", "C", "C", "C", "C", "C", "C", "C", "C", "C", "C", "C", "C", "C", "C", "C", "C", "C", "C", "C", "C", "C", "C", "C", "C", "C", "C", "C", "C", "C", "C", "C", "C", "C", "C", "C", "C", "C", "C", "C", "C", "C", "C", "C", "C", "C", "C", "C", "C", "C", "C", "C", "C", "C", "C", "C", "C", "C", "C", "C", "C", "C", "C", "C", "C", "C", "C", "C", "C", "C", "C", "C", "C", "C", "C", "C", "C", "C", "C", "C", "C", "C", "C", "C", "C", "C", "C", "C", "C", "C", "C", "C", "C", "C", "C", "C", "C", "C", "C", "C", "Ti", "Ti", "Ti", "Ti", "C", "Ni", "Ni", "Ni", "Ni", "Ti", "Ti", "Ti", "Ti", "Ni", "Ni", "Ni", "Ni", "Ti", "Ti", "Ti", "Ti", "Ni", "Ni", "Ni", "Ni", "Ti", "Ti"], "cartesian_positions_angstrom": [[4.076, 0.494, -11.962], [4.065, 4.541, -11.965], [1.62, 0.632, -11.239], [1.614, 4.408, -11.242], [5.013, 2.52, -11.088], [0.087, 6.295, -10.722], [2.508, 2.521, -9.711], [2.541, 6.298, -9.645], [0.014, 4.168, -9.183], [0.015, 0.869, -9.184], [3.811, 2.52, -8.109], [1.228, 2.52, -8.103], [1.272, 5.485, -7.92], [3.761, 5.482, -7.921], [3.761, 7.108, -7.924], [1.275, 7.109, -7.92], [2.52, 2.519, -7.245], [5.036, 2.516, -7.203], [0.0, 5.141, -7.088], [2.521, 7.461, -7.095], [-0.0, 7.45, -7.092], [2.518, 5.127, -7.097], [2.52, 3.8, -6.302], [2.52, 1.236, -6.303], [-0.002, 3.799, -6.272], [-0.002, 1.234, -6.271], [0.001, 6.298, -6.111], [2.516, 6.293, -6.115], [3.773, 3.783, -5.374], [1.262, 3.78, -5.379], [3.774, 1.248, -5.376], [1.262, 1.254, -5.38], [1.261, 6.295, -5.272], [3.775, 6.298, -5.277], [3.776, 2.514, -4.476], [1.259, 2.516, -4.475], [3.775, 5.033, -4.439], [1.261, 5.027, -4.439], [3.776, 0.006, -4.434], [1.26, 0.01, -4.438], [2.518, 0.0, -3.561], [2.518, 2.518, -3.561], [2.518, 5.036, -3.561], [0.0, 0.0, -3.561], [0.0, 2.518, -3.561], [0.0, 5.036, -3.561], [2.518, 1.259, -2.67], [2.518, 3.777, -2.67], [2.518, 6.294, -2.67], [0.0, 1.259, -2.67], [0.0, 3.777, -2.67], [5.036, 6.294, -2.67], [3.777, 6.294, -1.78], [3.777, 1.259, -1.78], [3.777, 3.777, -1.78], [1.259, 6.294, -1.78], [1.259, 1.259, -1.78], [1.259, 3.777, -1.78], [3.777, 7.553, -0.89], [3.777, 2.518, -0.89], [3.777, 5.036, -0.89], [1.259, 7.553, -0.89], [1.259, 2.518, -0.89], [1.259, 5.036, -0.89], [0.0, 5.036, 0.0], [0.0, 0.0, 0.0], [0.0, 2.518, 0.0], [2.518, 5.036, 0.0], [2.518, 0.0, 0.0], [2.518, 2.518, 0.0], [0.0, 6.294, 0.89], [0.0, 1.259, 0.89], [0.0, 3.777, 0.89], [2.518, 6.294, 0.89], [2.518, 1.259, 0.89], [2.518, 3.777, 0.89], [1.259, 3.777, 1.78], [1.259, 6.294, 1.78], [1.259, 1.259, 1.78], [3.777, 3.777, 1.78], [3.777, 6.294, 1.78], [3.777, 1.259, 1.78], [1.259, 5.036, 2.67], [1.259, 7.553, 2.67], [1.259, 2.518, 2.67], [3.777, 5.036, 2.67], [3.777, 7.553, 2.67], [3.777, 2.518, 2.67], [2.518, 2.518, 3.561], [2.518, 5.036, 3.561], [2.518, 0.0, 3.561], [5.036, 2.518, 3.561], [5.036, 5.036, 3.561], [5.036, 0.0, 3.561], [5.034, 6.282, 4.443], [5.035, 1.272, 4.436], [2.515, 1.273, 4.442], [2.517, 6.28, 4.442], [2.516, 3.777, 4.47], [5.036, 3.777, 4.476], [3.78, 1.272, 5.319], [3.777, 6.277, 5.328], [1.257, 6.276, 5.326], [1.252, 1.271, 5.321], [1.26, 3.779, 5.382], [3.775, 3.776, 5.38], [3.777, 7.554, 6.155], [1.254, -0.001, 6.155], [3.775, 2.507, 6.27], [1.257, 5.042, 6.285], [1.252, 2.508, 6.27], [3.778, 5.04, 6.281], [5.036, 7.556, 7.003], [2.512, 7.547, 6.992], [2.513, 2.49, 7.159], [2.518, 5.056, 7.175], [-0.004, 2.494, 7.192], [5.035, 5.05, 7.207], [5.033, 1.171, 7.988], [2.512, 1.152, 7.973], [5.038, 6.386, 7.989], [2.509, 6.398, 7.982], [2.517, 3.764, 8.092], [5.036, 3.762, 8.143], [3.779, 6.752, 8.781], [3.785, 0.809, 8.803], [1.242, 0.81, 8.814], [1.25, 6.75, 8.831], [1.304, 3.74, 8.996], [3.734, 3.752, 8.998], [2.485, 2.102, 10.089], [2.66, 5.412, 10.099], [4.921, 7.441, 10.543], [0.029, 3.735, 10.574], [4.375, 5.505, 11.32], [2.314, 0.055, 11.644], [2.502, 3.745, 12.055], [0.83, 1.89, 12.208], [0.934, 5.664, 12.286], [3.433, 1.727, 12.94], [3.363, 5.848, 13.036], [0.706, 3.74, 13.771], [0.811, 7.584, 13.792], [3.284, 3.77, 14.524], [3.367, 7.584, 14.734], [1.752, 5.669, 15.037], [1.749, 1.895, 15.045], [4.324, 5.623, 15.819], [4.305, 1.95, 15.838], [1.711, 3.768, 16.619], [1.658, 7.576, 16.637], [4.248, 3.788, 17.464], [4.226, 7.568, 17.417], [2.646, 5.675, 17.8], [2.685, 1.9, 17.89], [0.135, 5.688, 18.691], [0.269, 1.895, 18.707]]}}], "notes_on_the_results": {"notes": ["the search could add or remove atoms at the chemical potentials given, as if from a reservoir, and the interface energy includes what that gained; had the two crystals been their only source, with pure elements left over, the same cells would give 2.88 J/m², or less if those elements reacted in turn"]}, "run_times": ["structure search with the learned potential PET-MAD, 2 runs (157 atoms): 671 to 688 s each on 16 vCPUs (Intel Xeon).", "r²SCAN relaxation in our DFT code, 2 runs (157 atoms): 530 to 650 s each on 16 vCPUs (AMD EPYC, Intel Xeon).", "r²SCAN single point in our DFT code (157 atoms): 462 s on 16 vCPUs (AMD EPYC).", "r²SCAN single point in our DFT code (157 atoms): 133 s on 16 vCPUs (AMD EPYC)."]}